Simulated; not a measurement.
{"formula": "HgIn2Se4", "space_group": "I-4", "property": "relaxed structure and ground state", "method": {"name": "BEEF-vdW", "program": "VASP 6.6.1", "in_general": "The crystal is relaxed with density functional theory in VASP, a plane-wave PAW code, using BEEF-vdW, a nonlocal van der Waals functional that was trained on molecules, solids and surfaces, with spin. DFT starts from a learned potential's guess (PET-MAD or PET-OMat) where that lies near the starting structure, and from the starting structure too where the guess goes far. A few collinear magnetic orders are tried wherever a moment survives, and the relaxation keeps the starting symmetry unless such an order lowers it. All this is at 0 K, for perfectly ordered crystals, without zero-point energy, spin–orbit coupling or a Hubbard U. VASP gives the energies, forces and stresses, and our own optimiser moves the atoms and the cell, with the stress corrected for the finite cutoff."}, "values": {"volume_Å3_per_atom": 31.23, "density_g_per_cm3": 5.67, "formation_energy_eV_per_atom": -0.424, "band_gap_eV": 0.65, "least_direct_gap_eV": 0.65, "magnetic_order": "none"}, "structure": {"cell": {"a": 6.074, "c": 11.851}, "sites": [["Hg", "2a", 0, 0, 0], ["In", "2b", 0, 0, 0.5], ["In", "2c", 0, 0.5, 0.25], ["Se", "8g", 0.2248, 0.2613, 0.638]], "relaxed_in": "BEEF-vdW", "starting_structure": "a measured one from the Crystallography Open Database", "before_relaxation": {"space_group": "I-4", "cell": {"a": 5.764, "c": 11.8}, "sites": [["Hg", "2a", 0, 0, 0], ["In", "2b", 0, 0, 0.5], ["In", "2c", 0, 0.5, 0.25], ["Se", "8g", 0.23, 0.27, 0.637]]}}, "measured": ["Measured at an unlisted temperature: a = 5.764 Å and c = 11.800 Å (Hahn et al., Zeitschrift für anorganische und allgemeine Chemie 279, 241, 1955; COD 1537377). The relaxed volume is 11.5% larger. In the measured cell, the relaxed fractional coordinates put every atom within 0.06 Å of its measured place."], "notes_on_the_results": {"notes": ["Relaxed HgIn₂Se₄: space group I-4, 7 atoms in the primitive cell, 31.23 Å³ per atom, 5.67 g/cm³", "Neighbours: Hg has 4 Se at 2.75 Å [HgSe₄ tetrahedron]. In1 has 4 Se at 2.66 Å [InSe₄ tetrahedron, angles 104 to 112°]. In2 has 4 Se at 2.66 Å [InSe₄ tetrahedron, angles 104 to 120°]. Se has 2 In at 2.66 Å and 1 Hg at 2.75 Å.", "Formation energy: −0.424 eV per atom, from fcc Hg (space group Fm-3m, not its usual form; BEEF-vdW hardly binds mercury, so this is a much expanded insulator, and not the metal), tetragonal In (space group I4/mmm) and trigonal Se (space group P3_121).", "Magnetism: no moments survive from a start with parallel spins.", "Band gap (BEEF-vdW): 0.65 eV, direct, at Γ."]}, "run_times": {"this_calculation": ["VASP, BEEF-vdW single point, 3 runs (7 atoms): from 48 s (3×3×3 k-mesh, spin-polarised, light settings) to 61 s (5×5×5 k-mesh) on 16 vCPUs, summing to 2.8 min.", "The learned potential PET-OMat, finite-difference Hessian to precondition DFT's relaxation (7 atoms): 11 s on 4 vCPUs (AMD EPYC).", "VASP, BEEF-vdW relaxation (7 atoms, 4×4×4 k-mesh, 3 steps): 2.0 min on 16 vCPUs (AMD EPYC).", "VASP, BEEF-vdW single point with band energies (7 atoms, 5×5×5 k-mesh, bands at 100 k-points): 3.0 min on 16 vCPUs (AMD EPYC).", "Together these used 2.1 vCPU-hours."]}}